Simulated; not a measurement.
{"formula": "Ba5AlIr2O11", "space_group": "Pnma", "property": "Mössbauer parameters", "of": {"nucleus": "193Ir"}, "method": {"name": "r²SCAN", "program": "dft", "known_error": "These runs use the DFT code's usual PAW data, as the ground state did."}, "notes": ["The hyperfine field rests on the calculated magnetic order, leaves out its orbital and dipolar parts, which can be as large, and isn't given as a value. It has hardly been tested at this nucleus, and may be several times off.", "Spin–orbit coupling is left out, which can move the gradients at and beside Ir. In our tests it moved some heavy elements' by next to nothing, and Bi's in Bi₂Se₃ by over half.", "The gradients are those of the magnetic state, whose order, uneven filling of the orbitals or slight distortion can give a site a gradient or an asymmetry that the structure's symmetry forbids.", "The gradient at Ir depends on how its open d shell is filled, which spin–orbit coupling, left out here, can change. In our tests on four salts of Fe with nearly degenerate d orbitals, the splittings were mostly 1.6 to 3 times too large.", "The remaining notes are on the crystal's structure and ground state.", "The magnetic orders were compared without spin–orbit coupling, which is strong on Ir, and can change which is lowest.", "r²SCAN can choose the wrong magnetic order, or give one to a crystal that really has none."], "caution": "The crystal's structure or ground state is in some doubt; see the notes after the results.", "values": {"sites": {"Ir1": {"isomer_shift_mm_per_s": -0.02, "quadrupole_splitting_mm_per_s": 4.89, "Vzz_1e21_V_per_m2": 31.0, "asymmetry": 0.36, "Vzz_axis": "at 45° to its shortest bond (to O)", "contact_hyperfine_field_T": null}, "Ir2": {"isomer_shift_mm_per_s": -0.84, "quadrupole_splitting_mm_per_s": 6.08, "Vzz_1e21_V_per_m2": 37.9, "asymmetry": 0.5, "Vzz_axis": "at 62° to its shortest bond (to O)", "contact_hyperfine_field_T": null}}, "mean_isomer_shift_mm_per_s": -0.43}, "structure": {"cell": {"a": 18.73, "b": 5.75, "c": 11.14}, "sites": [["Ba", "4c", 0.0266, 0.25, 0.1045], ["Ba", "4c", 0.0754, 0.25, 0.4699], ["Ba", "4c", 0.248, 0.25, 0.8692], ["Ba", "4c", 0.3268, 0.25, 0.5426], ["Ba", "4c", 0.3609, 0.25, 0.1863], ["Al", "4c", 0.1876, 0.25, 0.2349], ["Ir", "4c", 0.0622, 0.25, 0.7867], ["Ir", "4c", 0.4368, 0.25, 0.7923], ["O", "4c", 0.1496, 0.25, 0.6863], ["O", "4c", 0.2275, 0.25, 0.0938], ["O", "4c", 0.247, 0.25, 0.3542], ["O", "4c", 0.3977, 0.25, 0.9537], ["O", "4c", 0.4689, 0.25, 0.615], ["O", "8d", 0.0147, 0.0177, 0.6711], ["O", "8d", 0.1005, 0.0161, 0.8909], ["O", "8d", 0.1345, -0.0017, 0.246]], "relaxed_in": "r²SCAN", "starting_structure": "a measured one from the Crystallography Open Database"}, "ground_state": {"method": "r²SCAN", "program": "dft", "energy_above_hull_meV_per_atom": 0, "magnetic_order": "antiferromagnetic"}, "notes_on_the_results": {"notes": ["The parameters are for atoms at rest. Velocities are for the γ ray of 73 keV. The splitting has the sign of eQVzz, for the ground level's tabulated quadrupole moment Q of +751 mb (Stone, IAEA, INDC(NDS)-0833, 2021). A site's number counts its element's sites in the structure's order.", "At Ir1 the calculation gives a contact hyperfine field of size 28.4 T.", "At Ir2 the calculation gives a contact hyperfine field of size 0.2 T.", "By Löwdin's projections in the DFT code, Ir1's d orbitals hold 6.88 electrons, and dxy + dx²−y² − (dxz + dyz)/2 − dz² is +0.46, with z along the axis of Vzz; Ir2's d orbitals hold 7.01 electrons, and dxy + dx²−y² − (dxz + dyz)/2 − dz² is +0.48, with z along the axis of Vzz. These counts move charge from anions to cations, so they compare only between sites with like neighbours, and to about 0.03 electron. A positive imbalance makes Vzz more positive, but uneven p orbitals, which aren't counted, often outweigh it.", "The isomer shift is against Ir metal, from the density at the nucleus by a straight line that is fitted to the measured shifts of 7 sites. So few sites make the known error itself unsure, and five of them are complex ions, which we calculated in salts of our own choice.", "The remaining notes are on the crystal's structure and ground state.", "Without a U, the gap in r²SCAN of a compound with moments on an open d shell can be several times too narrow.", "We don't give the band gap with spin–orbit coupling, which is in doubt."]}, "run_times": {"this_property": ["r²SCAN single point with electric field gradients (152 atoms, 36 k-points, spin-polarised): 13 min on 16 vCPUs (Intel Xeon).", "r²SCAN single point (152 atoms, 36 k-points, spin-polarised): 14 min on 32 vCPUs (AMD EPYC).", "Together these used 11 vCPU-hours."]}}